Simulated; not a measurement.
{"formula": "Bi2Te2Se", "space_group": "R-3m", "property": "Raman spectrum", "method": {"name": "harmonic modes at Γ, from force constants by displacements in r²SCAN+rVV10, and Born charges by perturbation theory in r²SCAN", "program": "The DFT code, with our own scripts for the modes and their symmetries", "known_error": "In our tests on 40 insulators, half of 110 measured Raman lines were met within 1.4%, and nine in ten within 7%."}, "notes": ["The lines' areas aren't calculated.", "The vibrations are calculated without spin–orbit coupling, which can shift them with such heavy atoms.", "The remaining notes are on the crystal's structure and ground state.", "The ground state's two gaps alone don't show whether spin–orbit coupling has inverted the bands.", "Without spin–orbit coupling, the gap in r²SCAN+rVV10 of a compound of Pb, Bi or Po can be far wider than the real one, as it is in PbTe and Bi₂Te₃.", "With spin–orbit coupling a gap in r²SCAN+rVV10 is usually too narrow, unless the bands are inverted, so it needn't be nearer the real one than the gap without."], "structure": {"cell": {"a": 4.302, "c": 30.935}, "sites": [["Bi", "6c", 0, 0, 0.3931], ["Te", "6c", 0, 0, 0.2168], ["Se", "3a", 0, 0, 0]], "relaxed_in": "r²SCAN+rVV10", "starting_structure": "a calculated one from the Materials Project"}, "values": {"lines_allowed_by_symmetry": 4, "strongest_line_cm-1": null, "strongest_line_percent_of_area": null, "strongest_line_efficiency_1e-9_per_cm_per_sr": null, "total_efficiency_1e-9_per_cm_per_sr": null, "lines": [{"frequency_cm-1": 37, "symmetry": "Eg", "kinetic_energy_and_motion": "Bi 73%, Te 27%"}, {"frequency_cm-1": 62, "symmetry": "A1g", "kinetic_energy_and_motion": "Bi 55%, Te 45%"}, {"frequency_cm-1": 111, "symmetry": "Eg", "kinetic_energy_and_motion": "Te 73%, Bi 27%; stretches Bi–Te"}, {"frequency_cm-1": 155, "symmetry": "A1g", "kinetic_energy_and_motion": "Te 55%, Bi 45%; stretches Bi–Te"}], "optical_modes_by_where_symmetry_allows_them": {"Raman": "2A1g + 2Eg", "infrared": "2A2u + 2Eu"}, "mean_electronic_permittivity": 19.92}, "ground_state": {"method": "r²SCAN+rVV10", "program": "dft", "energy_above_hull_meV_per_atom": 0, "magnetic_order": "none"}, "notes_on_the_results": {"notes": ["With the k-points that this response needs, the cell is over our size limit.", "A separate calculation of its harmonic spectrum, by frozen waves, found no imaginary mode at its own wavevectors."]}, "run_times": {"this_property": ["r²SCAN+rVV10 finite-difference Γ-point phonons with their ground state (5 atoms, 338 k-points): 95 s on 16 vCPUs (AMD EPYC).", "r²SCAN DFPT permittivity and Born charges with their ground state (5 atoms, 338 k-points, 3,600-point k-mesh for the field's response in a reduced basis): 20 min on 32 vCPUs (Intel Xeon).", "r²SCAN DFPT Raman tensors and χ⁽²⁾ with their ground state, out of memory (5 atoms, 64 k-points): 2.5 min on 32 vCPUs (AMD EPYC).", "Together these used 12 vCPU-hours."]}}